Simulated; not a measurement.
{"formula": "Cs3Fe2S4", "space_group": "Pnma", "property": "band gap and magnetic moments under pressure", "method": {"name": "r²SCAN+rVV10, from cells of slightly less and more volume with the shape and atoms relaxed, at 0 K", "program": "dft", "known_error": "In our tests of r²SCAN on nine mostly stiff crystals without moments, the gap's dE/d ln V was on average 1.0 eV from the measured one and its dE/dP 7 meV per GPa, though a soft crystal's error per GPa can be many times that, and those tests say nothing of a magnet's slopes."}, "notes": ["The remaining notes are on the crystal's structure and ground state.", "Without a U, the gap in r²SCAN+rVV10 of a compound with moments on an open d shell can be several times too narrow.", "r²SCAN+rVV10 can choose the wrong magnetic order, or give one to a crystal that really has none."], "caution": "Some of these results are doubtful; see the notes after them.", "structure": {"cell": {"a": 7.499, "b": 10.987, "c": 12.93}, "sites": [["Cs", "4c", 0.0113, 0.25, 0.0561], ["Cs", "8d", 0.1045, 0.0294, 0.7868], ["Fe", "8d", 0.0097, 0.6285, 0.5074], ["S", "4c", 0.0431, 0.25, 0.3498], ["S", "4c", 0.3981, 0.25, 0.8719], ["S", "8d", 0.2299, 0.0133, 0.5363]], "relaxed_in": "r²SCAN+rVV10", "starting_structure": "a calculated one from the Materials Project"}, "values": {"gap_slope_with_pressure_meV_per_GPa": 2.7, "gap_slope_with_log_volume_eV": -0.07, "least_direct_gap_slope_with_log_volume_eV": -0.22, "log_moment_slope_with_log_volume": 0.1, "hydrostatic_bulk_modulus_GPa": 25.6}, "ground_state": {"method": "r²SCAN+rVV10", "program": "dft", "energy_above_hull_meV_per_atom": 0, "band_gap_eV": 1.47, "magnetic_order": "antiferromagnetic"}, "notes_on_the_results": {"notes": ["With 2% less and more volume (steps of 0.02 in ln V), and the shape and atoms relaxed, in the same magnetic order, the pressure changes by +0.54 and −0.48 GPa, which is a bulk modulus of 25.6 GPa. Each 1% of volume changes a by 0.38%, b by 0.26% and c by 0.36%.", "The r²SCAN+rVV10 gap changes by 0 meV when squeezed and by −3 meV when stretched, so dE/d ln V is −0.07 eV and dE/dP is 2.7 meV per GPa. The two sides differ, so that slope is rough.", "The least direct gap changes by +3 meV when squeezed and by −6 meV when stretched, so its dE/d ln V is −0.22 eV and its dE/dP is 8.5 meV per GPa. The two sides differ, so that slope is rough.", "The integral of the spin density's size, which is 0.91 μB per atom, changes by −0.21% when squeezed and by +0.20% when stretched, so d ln m/d ln V is 0.10.", "A slope of under 1 eV in the volume is within the method's error, so even its sign is unsure."]}, "run_times": {"this_property": ["r²SCAN+rVV10 relaxation in a fixed cell, 6 runs (36 atoms, 54 k-points, spin-polarised): from 1.7 min (1 step) to 6.1 min (4 steps) on 16 vCPUs, summing to 20 min.", "r²SCAN+rVV10 single point with band energies, 3 runs (36 atoms, 54 k-points, bands at 22 k-points, spin-polarised): 60 s to 2.1 min each on 16 vCPUs, summing to 4.4 min.", "Together these used 6.4 vCPU-hours."]}}